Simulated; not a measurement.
{"property": "formation energy and charge levels of a defect in a 2D semiconductor or insulator", "host": "monolayer HfS₂ (1T)", "formula": "HfS2", "defect": "Al on a site of Hf beside a vacancy on a site of S", "symbol": "Al_Hf–v_S", "series": ["Atoms on a site of Hf, beside a vacancy on a site of S, in monolayer HfS₂, with what is put in changing", "Monolayers with Al on the site of a cation beside a vacancy on the site of an anion, with the host changing"], "method": "Plane-wave PAW DFT in our DFT code, on a free-standing monolayer that repeats only in its plane, with no symmetry and no vibrations. r²SCAN+rVV10 made 57 rough relaxations in a cell of 36 sites at one k-point, from different sites, remade bonds, random moves and net spins, and from the lowest neutral shapes among 120 relaxations in a learned potential. The search had no starts from the learned potential PET-MAD. In 3,051 other cases its starts gave a neutral form over 0.1 eV (4% of a typical gap) below the other first starts' in 1.0%, and such a form of another defect in 2.4%. That test covered only neutral states. r²SCAN+rVV10 relaxed the lowest few at each charge in the main cell of 108 sites at Γ, and HSE06, which has no dispersion here, relaxed the lowest few of those, and each charge's shape at the next. r²SCAN+rVV10 also tried HSE06's lowest. rev-vdW-DF2 relaxed only r²SCAN+rVV10's lowest, or failing that HSE06's. Each of these three functionals has its own lattice, which is held. Forces were brought under 0.025 eV/Å. The charges from −2 to +2 were tried. The screened hybrid is a single point on HSE06's structure. It is r²SCAN with a share of exact exchange that follows the sheet's calculated screening, from 10% at short range to 100% at long range. Spin–orbit coupling is only in the values that name it, which are single points with any moment along the normal. Each listed charge's lowest state in the main cell was tested by our DFT code's search for lower electronic states. A charged cell is corrected to a lone defect by our own form of the dielectric-slab correction (after Komsa and others, Phys. Rev. X 4, 031044), with r²SCAN+rVV10's static polarisabilities and the far atoms' potentials. The large cell has 192 sites.", "lab_check_and_known_error": "This kind missed its lab check for levels, sites and ionisation energies, and passed it for the type of doping. The levels were measured by tunnelling in Mo and W dichalcogenides on substrates, while these sheets are free, and are themselves uncertain by 0.1 to 0.35 eV. With spin–orbit shifts added, HSE06's one-electron levels missed 21 measured depths by 0.30 eV on average (14% of the gap, against a mark of 10%), mostly by being shallower, and ordered 87% of clearly different pairs rightly. Its charge transition levels missed 12 by 0.29 eV (15%), the screened hybrid's by 0.27 (14%), and both ordered only 55% rightly. HSE06 had the measured type of doping in 24 of 26 cases, and the site, shape or spin in 10 of 14, some of them measured on thicker crystals, and two hosts' ionisation energies missed by 3% on average. Before doubtful measurements were set aside those were 25 of 29, 10 of 15 and, for three hosts, 6%. No formation energy was checked against a measurement. In r²SCAN+rVV10, and mostly in Mo and W dichalcogenides, a cell about twice as large moved formation energies and levels by 0.02 eV on average (under 1% of the mean energy or gap), though a shallow carrier's can move by 0.2. In that functional VASP repeated 49 formation energies to 0.02 eV on average (0.7% of their mean size), and 99 levels to under 0.01 eV (0.3% of the gap). In 59 cases from across this kind, a search with three times the starts found an HSE06 state that was over 0.1 eV lower (4% of a typical gap) at 10 of 195 charges, by up to 0.85 eV, though at none in a Mo or W dichalcogenide.", "definitions": "A defect counts as named while its guests stay near their sites and no other atom leaves its own by most of a bond. Other defects of the same atoms, such as swaps, weren't searched in full. Charge transition levels are thermodynamic, between the lowest shapes and spins found at each charge, and include the weakly screened energy of charging a sheet in vacuum. Of the band gaps, only the screened hybrid's and G₀W₀'s have that energy too, so a level just beyond another method's edge (a negative depth) can be inside a free sheet's gap. The screened hybrid's depths can be a few tenths of an eV too large, as its gap is mostly wider than G₀W₀'s and lacks spin–orbit coupling. A substrate or a dielectric would narrow the gap, and make donors and acceptors shallower. A carrier spreads over the cell if its mean weight on the outer half of the atoms is over 60% of that on all. A charge that is only such a carrier isn't counted, and a method that doesn't hold a charge has no value for its levels. A defect that is positive at mid-gap acts as a donor, and one that is negative as an acceptor, while a neutral one may still be a deep trap. There two charges are given where a level lies within 0.1 eV, and a neutral defect's spread carrier counts as given up. The screening length is 2π times the in-plane polarisability. One-electron levels are Kohn–Sham eigenvalues above that method's valence band, aligned by the far atoms with no charge correction. They're among the ten bands on either side of the last filled one, less those that spread over the cell. Without spin or spin–orbit coupling each holds two electrons. HSE06's solid reservoirs have r²SCAN+rVV10's cells, which are scaled to its own minimum unless they hold layers, chains or molecules. In a limit that is rich in one of the host's elements, the monolayer sets the other's, and no further compound is considered. A method in which the monolayer is unstable against its elements has no such limits. Heights count from the bent sheet, and nearest atoms are in Å from the defect's middle, with z along the normal. Moments are Hirshfeld's. A small v is a vacancy.", "notes": ["At the charge -1, r²SCAN+rVV10 didn't hold a further electron at the defect.", "At the charge -2, r²SCAN+rVV10 didn't hold a further electron at the defect."], "host_values": {"lattice_constants_Å": {"HSE06": [3.649], "r²SCAN+rVV10": [3.633], "rev-vdW-DF2": [3.629]}, "bonds_in_HSE06_Å": {"Hf–S": [2.55]}, "band_gap_eV": {"HSE06": 2.18, "screened hybrid": 3.05, "r²SCAN+rVV10": 1.63, "rev-vdW-DF2": 1.22, "r²SCAN+rVV10 with spin–orbit coupling": 1.56, "G₀W₀ from r²SCAN, on HSE06's structure": 3.04}, "valence_band_from_the_vacuum_eV": {"HSE06": -7.06, "screened hybrid": -7.5, "r²SCAN+rVV10": -6.71, "rev-vdW-DF2": -6.52, "r²SCAN+rVV10 with spin–orbit coupling": -6.64}, "static_screening_length_in_r²SCAN+rVV10_Å": 101.8, "carriers_trapped_by_the_perfect_sheet": {"about": "In the same cells and methods, the sheet with no defect was searched for a pair of holes or of electrons that traps itself, from joined atoms and broken bonds, and in HSE06 for a single carrier, from a few distortions. A positive depth means that they are lower trapped than in the band, and a negative one that the state is metastable. No barrier to trapping was calculated, and none of this was checked against a measurement.", "states": [{"carriers": "two holes", "structure_in_HSE06": "Of the host's atoms, these have drawn together: S–S from 3.65 to 2.09 Å. Of the host's atoms, these have drawn apart: Hf–S from 2.55 to 3.66 Å (×2). The sheet bends by 0.2 Å across the cell.", "transition": "(+2/0)", "above_the_valence_band_eV": {"HSE06": -0.27, "screened hybrid": 0.06, "r²SCAN+rVV10": -0.7}}]}, "formation_energy_eV_per_formula_unit": {"HSE06": -5.32, "r²SCAN+rVV10": -5.21, "rev-vdW-DF2": -4.72}}, "formation_energy_when_neutral_eV": {"caution": "Some of these results are doubtful; see the notes after them.", "from fcc Al, hcp Hf and α-S": {"HSE06": 5.08, "r²SCAN+rVV10": 5.1, "rev-vdW-DF2": 4.47, "r²SCAN+rVV10 in the large cell": 5.16}, "on the two limits": "They are lower bounds, since a guest's own compounds with the host's elements may form first, which can raise them by several eV.", "Hf-rich, with Al from fcc Al": {"HSE06": 2.42, "r²SCAN+rVV10": 2.49, "rev-vdW-DF2": 2.11}, "S-rich, with Al from fcc Al": {"HSE06": -0.24, "r²SCAN+rVV10": -0.11, "rev-vdW-DF2": -0.24}, "notes_on_the_results": {"caution": ["A carrier spreads over the cell, so this value depends on the cell's size. In r²SCAN+rVV10 it moves by +0.14 eV from Γ to the zone's boundary."]}}, "energy_to_part_it_into_its_two_neutral_defects_eV": {"HSE06": 2.84, "r²SCAN+rVV10": 2.36, "rev-vdW-DF2": 1.87}, "charge_with_the_Fermi_level_at_mid_gap": {"HSE06": "+1", "screened hybrid": "+1", "r²SCAN+rVV10": "+1", "rev-vdW-DF2": "+1"}, "charges_stable_within_the_gap": {"HSE06": [1, 0], "screened hybrid": [1, 0]}, "charge_transition_levels": [{"transition": "(+2/+1)", "from_the_vacuum_eV": {"HSE06": -7.5, "screened hybrid": -7.52, "r²SCAN+rVV10": -7.47, "r²SCAN+rVV10 with spin–orbit coupling": -7.46, "r²SCAN+rVV10 in the large cell": -7.49}, "above_the_valence_band_eV": {"HSE06": -0.45, "screened hybrid": -0.03, "r²SCAN+rVV10": -0.76, "r²SCAN+rVV10 with spin–orbit coupling": -0.82, "r²SCAN+rVV10 in the large cell": -0.78}, "below_the_conduction_band_eV": {"HSE06": 2.63, "screened hybrid": 3.08, "r²SCAN+rVV10": 2.38, "r²SCAN+rVV10 with spin–orbit coupling": 2.38, "r²SCAN+rVV10 in the large cell": 2.41}, "notes_on_the_results": {"caution": ["In HSE06 and the screened hybrid the perfect sheet's own level for trapped holes is deeper than this one or within 0.2 eV of it, so in this step the defect holds them little better, if at all."]}}, {"transition": "(+1/0)", "caution": "Some of these results are doubtful; see the notes after them.", "from_the_vacuum_eV": {"HSE06": -5.12, "screened hybrid": -5.1, "r²SCAN+rVV10": -5.29, "rev-vdW-DF2": -5.5, "r²SCAN+rVV10 with spin–orbit coupling": -5.28, "r²SCAN+rVV10 in the large cell": -5.28}, "above_the_valence_band_eV": {"HSE06": 1.94, "screened hybrid": 2.4, "r²SCAN+rVV10": 1.42, "rev-vdW-DF2": 1.02, "r²SCAN+rVV10 with spin–orbit coupling": 1.36, "r²SCAN+rVV10 in the large cell": 1.43}, "below_the_conduction_band_eV": {"HSE06": 0.25, "screened hybrid": 0.66, "r²SCAN+rVV10": 0.21, "rev-vdW-DF2": 0.2, "r²SCAN+rVV10 with spin–orbit coupling": 0.2, "r²SCAN+rVV10 in the large cell": 0.19}, "notes_on_the_results": {"caution": ["A carrier spreads over the cell, so this is a shallow, band-like level whose depth is mostly set by the cell's size, above all in the screened hybrid. In r²SCAN+rVV10 it moves by +0.06 eV from Γ to the zone's boundary."]}}], "agreement_of_the_methods": "HSE06, r²SCAN+rVV10 and rev-vdW-DF2 agree on the sign of the formation energy from the elements, and span 0.63 eV, or 12% of the largest. HSE06, screened hybrid, r²SCAN+rVV10 and rev-vdW-DF2 agree on its charge at mid-gap. From the vacuum, the 3 functionals' (+2/+1) levels span 0.05 eV, or 2% of HSE06's gap. From the vacuum, the 4 functionals' (+1/0) levels span 0.40 eV, or 18% of HSE06's gap.", "states": [{"charge": 2, "method": "HSE06", "net_spin_μB": 1, "structure": "One Al lies 0.62 Å along the normal and 0.56 Å sideways from a site of Hf, with 4 S at 2.23 and 2.25 (×3) Å and 2 Hf at 3.26 and 3.28 Å. From it, that site's other neighbours are 1 S at 3.35 Å. Around a taken site of Hf, S–S has closed from 3.56 to 2.92 Å. A site of S is empty, and around it Hf–Hf is 4.20 Å, against 3.65 Å in the perfect sheet. The two sites are 2.54 Å apart. The sheet bends by 0.3 Å across the cell.", "largest_moments_μB": ["S 0.58", "S 0.24"], "Bader_charges_e": ["Al +2.35"], "one_electron_levels_in_the_gap_eV": {"HSE06": ["1.22: down, empty, 85% on S, 14% on Hf"], "r²SCAN+rVV10 with spin–orbit coupling": ["0.39: empty"]}, "charge_correction_eV": 1.87, "nearest_atoms": ["Al -0.24 -1.19 -0.67", "S 1.67 -0.01 -0.49", "S 0.27 -3.14 -1.64", "S -1.47 -1.83 1.12", "S -1.67 0.16 -1.76", "S 2.12 -2.06 1.55", "Hf 2.30 2.40 0.04", "Hf -1.87 2.35 -0.47", "Hf -1.59 -4.10 -0.10", "Hf -3.48 -0.93 -0.23", "S 0.35 3.14 -1.37", "S -1.63 4.20 1.23", "S -3.33 1.23 1.17", "S 2.04 4.34 1.47", "Hf 2.08 -4.08 -0.06", "S 3.93 1.25 1.55", "Hf 4.01 -0.98 0.26", "S -3.42 -3.06 -1.57"], "next_states_found": [{"higher_by_eV": {"HSE06": 0.01}, "net_spin_μB": 1, "structure": "One Al lies 0.32 Å along the normal and 0.46 Å sideways from a site of Hf, with 5 S at 2.26, 2.30, 2.33 (×2) and 2.54 Å and 3 Hf at 3.25, 3.43 and 3.51 Å. Around a taken site of Hf, S–S has closed from 3.56 to 2.81 Å. A site of S is empty, and around it Hf–Hf is 4.19 Å, against 3.65 Å in the perfect sheet. The two sites are 2.55 Å apart. The sheet bends by 0.1 Å across the cell."}]}, {"charge": 1, "method": "HSE06", "net_spin_μB": 0, "structure": "One Al lies 0.22 Å along the normal and 0.36 Å sideways from a site of Hf, with 5 S at 2.28 and 2.40 (×4) Å and 2 Hf at 3.35 Å. A site of S is empty, and around it Hf–Hf is 4.15 Å, against 3.65 Å in the perfect sheet. The two sites are 2.55 Å apart.", "Bader_charges_e": ["Al +2.35"], "one_electron_levels_in_the_gap_eV": {"HSE06": [], "r²SCAN+rVV10 with spin–orbit coupling": []}, "charge_correction_eV": 0.46, "nearest_atoms": ["Al 0.00 -1.23 -0.30", "S 0.00 -3.11 -1.59", "S 1.68 -1.89 1.28", "S -1.68 -1.89 1.29", "S -1.65 0.14 -1.36", "S 1.65 0.14 -1.36", "Hf 2.08 2.39 -0.38", "Hf -2.07 2.39 -0.39", "Hf -1.81 -4.03 -0.04", "Hf 1.81 -4.03 -0.04", "S -1.82 4.27 1.26", "S 1.83 4.27 1.26", "S -3.58 1.31 1.30", "S 3.58 1.31 1.30", "S 0.00 3.28 -1.52", "Hf -3.60 -0.88 -0.04", "Hf 3.60 -0.88 -0.04"]}, {"charge": 0, "method": "HSE06", "net_spin_μB": 1, "structure": "One Al lies 0.22 Å along the normal and 0.35 Å sideways from a site of Hf, with 5 S at 2.27 and 2.40 (×4) Å and 2 Hf at 3.35 Å. A site of S is empty, and around it Hf–Hf is 4.16 Å, against 3.65 Å in the perfect sheet. The two sites are 2.55 Å apart.", "Bader_charges_e": ["Al +2.35"], "electrons_spread_over_the_cell": 1, "one_electron_levels_in_the_gap_eV": {"HSE06": [], "r²SCAN+rVV10 with spin–orbit coupling": []}, "nearest_atoms": ["Al 0.00 -1.23 -0.29", "S 0.00 -3.10 -1.59", "S -1.68 -1.89 1.29", "S 1.68 -1.89 1.29", "S -1.65 0.15 -1.35", "S 1.65 0.15 -1.36", "Hf -2.08 2.40 -0.36", "Hf 2.08 2.40 -0.37", "Hf 1.82 -4.04 -0.04", "Hf -1.82 -4.04 -0.04", "S 1.83 4.28 1.27", "S -1.83 4.28 1.27", "S 0.00 3.28 -1.51", "S 3.58 1.31 1.30", "S -3.59 1.31 1.31", "Hf -3.61 -0.88 -0.03", "Hf 3.61 -0.88 -0.04"]}], "lowest_neutral_shapes_of_the_search": [{"method": "r²SCAN+rVV10, roughly, in the small cell", "above_the_lowest_eV": 0.0, "net_spin_μB": 1, "structure": "One Al lies 0.20 Å along the normal and 0.35 Å sideways from a site of Hf, with 5 S at 2.28, 2.39 (×2) and 2.42 (×2) Å and 2 Hf at 3.34 Å. A site of S is empty, and around it Hf–Hf is 4.15 Å, against 3.63 Å in the perfect sheet. The two sites are 2.55 Å apart."}, {"method": "r²SCAN+rVV10, roughly, in the small cell", "above_the_lowest_eV": 1.12, "net_spin_μB": 1, "structure": "One S lies 1.21 Å from the sheet's middle plane, with 1 Al at 2.22 Å and 2 Hf at 2.67 and 2.73 Å. One Al lies 0.39 Å sideways from a site of Hf, with 4 S at 2.22 and 2.27 (×3) Å and 2 Hf at 3.29 and 3.31 Å. From it, that site's other neighbours are 1 S at 3.59 Å. A site of S is empty, and around it Hf–Hf is 4.09 Å, against 3.63 Å in the perfect sheet. A site of S is empty, and around it Hf–Hf is 4.12 Å, against 3.63 Å in the perfect sheet. Of the host's atoms, these have drawn together: Hf–Hf from 3.63 to 3.18 Å."}], "run_times": ["r²SCAN+rVV10 single point in our DFT code (36 atoms): 14 s on 4 vCPUs (AMD EPYC).", "r²SCAN+rVV10 rough relaxations of the search, up to eight in turn, in our DFT code, 12 runs (35 atoms): 95 to 1,617 s each on 4 vCPUs (AMD EPYC 9755).", "relaxations with a learned potential, and not DFT (35 atoms): 6 s on one shared H100.", "r²SCAN+rVV10 single point in our DFT code, 5 runs (107 to 108 atoms): 43 to 208 s each on 16 vCPUs (AMD EPYC, AMD EPYC 9755).", "r²SCAN+rVV10 relaxation in our DFT code, 6 runs (107 atoms): 144 to 524 s each on 16 vCPUs (AMD EPYC 9755, Intel Xeon 6975P-C).", "HSE06 single point in our DFT code (108 atoms): 17 s on one H200.", "HSE06 relaxation in our DFT code, 6 runs (107 atoms): 14 to 28 s each on one H100.", "HSE06 search for a lower electronic state in our DFT code, 4 runs (107 atoms): 31 to 43 s each on one H100.", "r²SCAN+rVV10 search for a lower electronic state in our DFT code, 4 runs (107 atoms): 359 to 619 s each on 16 vCPUs (AMD EPYC 9755).", "screened hybrid single point in our DFT code (108 atoms): 38 s on one H200.", "screened hybrid single point with a search for a lower electronic state in our DFT code, 3 runs (107 atoms): 41 to 127 s each on one H100.", "rev-vdW-DF2 single point in our DFT code (108 atoms): 30 s on 16 vCPUs (AMD EPYC).", "rev-vdW-DF2 relaxation with a search for a lower electronic state in our DFT code, 3 runs (107 atoms): 277 to 1,032 s each on 16 vCPUs (AMD EPYC 9755).", "r²SCAN+rVV10 spin–orbit single point in our DFT code (108 atoms): 22 s on one H100.", "r²SCAN+rVV10 spin–orbit single point with a search for a lower electronic state in our DFT code, 3 runs (107 atoms): 21 to 36 s each on one H100.", "r²SCAN+rVV10 single point in our DFT code (192 atoms): 13 s on one H200.", "r²SCAN+rVV10 relaxation in our DFT code, 3 runs (191 atoms): 19 to 36 s each on one H100."]}